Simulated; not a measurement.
{"title": "The residual resistivity of amorphous Ti48C12N40", "composition, at.%": {"Ti": 47.9, "C": 12.1, "N": 40.0}, "series": ["The residual resistivity of amorphous Ti–C–N with Ti:C about 4:1", "The residual resistivity of amorphous Ti–C–N with about 40 at.% N"], "method": "The Kubo–Greenwood formula, summed by our own script on the levels and velocities of plane-wave PAW DFT in VASP 6.6.1, in r²SCAN, PBEsol and LDA, all on structures that PBEsol relaxed at 520 eV on 2×2×2 k-points. Each method has one self-consistent run on each cell, on 8 other inequivalent k-points, at 400 eV, with a Gaussian smearing of 0.1 eV and the PBE PAW datasets C, N and Ti_pv. The runs have no spin, and no moments were tried. A periodic cell conducts perfectly by itself, so each one's conductivity, as a mean over directions, was summed with an added scattering rate η of 0.1 to 0.5 eV (a Lorentzian's half width), and fitted to 1/(ρ + aη) + cη. The result is the cells' mean ρ, and the extrapolation is our own. The atoms are at rest, so it leaves out phonons, as well as grain boundaries, surfaces, spin–orbit coupling and localisation beyond the cell.", "structures found by": "Three glasses of 140 atoms in a cube were quenched on the learned potential PET-MAD-XS, which has no spin, with every mass set to 40 u. Each random packing was held at 4200 K for 4 ps, cooled to 1260 K at a fixed volume, in 20 ps, and then further at zero pressure. The learned potential PET-MAD relaxed its atoms, and PBEsol then relaxed those and its volume. That is a far faster quench than any real one, and a deposited film may be less dense, differently ordered, partly crystalline or of several phases.", "our tests": "We haven't tested the size of the glass's cell, or the speed of its quench.", "lab check": "This method missed its lab check on glasses. r²SCAN (or PBEsol, for one with moments) was off by a factor of 1.5 on average, where our limit for passing is 1.35, against the measured resistivities of 14 amorphous alloys of transition metals with Si, Al or N. It was too low for 12 of them, and sevenfold too low for the richest in Si. It also put two of Ti with Si in the wrong order, among three pairs that differ only in composition. All were of two elements, only one had N, and none had Cu, Ru, Rh, Ir, B, C, O or two transition metals.", "results": {"r²SCAN": {"the residual resistivity, in µΩ·cm": 294, "the same from each cell alone, µΩ·cm": [297, 271, 315], "the same from η of 0.2 to 0.6 eV, µΩ·cm": 299, "states at the Fermi level, per eV and atom": 0.37}, "PBEsol": {"the residual resistivity, in µΩ·cm": 279, "the same from each cell alone, µΩ·cm": [282, 263, 294], "the same from η of 0.2 to 0.6 eV, µΩ·cm": 282, "states at the Fermi level, per eV and atom": 0.39}, "LDA": {"the residual resistivity, in µΩ·cm": 278, "the same from each cell alone, µΩ·cm": [280, 262, 293], "the same from η of 0.2 to 0.6 eV, µΩ·cm": 280, "states at the Fermi level, per eV and atom": 0.4}}, "the methods' range, as % of their mean": 6, "each element's rough share of the states at the Fermi level within the atoms' spheres, in r²SCAN, %": {"Ti": 90, "C": 2, "N": 7}, "the relaxed cells, in PBEsol": {"density, g/cm³": 4.62, "shortest and typical distance from an atom of the first element to the nearest of the second, Å": {"C–C": [1.36, 1.91], "C–N": [1.37, 2.74], "C–Ti": [1.86, 2.05], "N–N": [2.41, 2.72], "N–Ti": [1.86, 1.97], "Ti–Ti": [2.58, 2.77]}}, "the first cell": {"vectors, Å": [[11.468, 0.0, 0.0], [0.0, 11.468, 0.0], [0.0, 0.0, 11.468]], "atoms, Å": [["C", 0.1, 7.7, 7.0], ["C", 8.35, 10.71, 6.02], ["C", 1.49, 9.05, 3.1], ["C", 9.9, 8.6, 4.38], ["C", 4.43, 2.02, 0.26], ["C", 2.63, 2.29, 6.88], ["C", 1.44, 2.99, 2.96], ["C", 2.56, 8.91, 3.97], ["C", 7.28, 1.97, 5.29], ["C", 6.08, 1.39, 5.73], ["C", 8.98, 10.43, 7.22], ["C", 1.31, 6.5, 9.74], ["C", 3.03, 6.51, 2.8], ["C", 10.22, 8.34, 3.05], ["C", 6.72, 1.43, 9.05], ["C", 4.32, 6.02, 3.25], ["C", 6.62, 7.89, 5.02], ["N", 10.01, 1.65, 6.84], ["N", 7.86, 10.34, 9.94], ["N", 3.41, 11.17, 2.75], ["N", 1.95, 10.16, 0.24], ["N", 10.35, 2.38, 1.54], ["N", 8.16, 3.41, 7.32], ["N", 9.59, 1.11, 4.24], ["N", 2.86, 3.71, 9.45], ["N", 3.87, 11.16, 6.57], ["N", 6.24, 7.56, 10.01], ["N", 0.19, 0.06, 2.43], ["N", 9.3, 6.27, 5.87], ["N", 5.8, 4.19, 10.2], ["N", 10.39, 5.21, 8.41], ["N", 0.07, 9.18, 9.57], ["N", 6.9, 3.29, 1.83], ["N", 8.26, 0.89, 0.68], ["N", 6.7, 5.73, 7.05], ["N", 3.71, 7.41, 5.88], ["N", 7.73, 8.3, 0.85], ["N", 4.05, 6.21, 8.39], ["N", 0.46, 7.87, 0.75], ["N", 10.8, 3.86, 5.15], ["N", 4.88, 8.58, 1.94], ["N", 2.72, 8.79, 8.03], ["N", 5.88, 0.83, 2.95], ["N", 7.6, 10.21, 2.89], ["N", 3.67, 7.59, 11.03], ["N", 10.43, 0.32, 10.28], ["N", 1.47, 4.96, 7.13], ["N", 9.96, 9.95, 0.77], ["N", 6.13, 5.9, 0.93], ["N", 1.1, 10.18, 5.76], ["N", 5.13, 3.41, 7.72], ["N", 5.74, 8.9, 7.6], ["N", 4.04, 0.86, 9.14], ["N", 0.79, 1.2, 5.07], ["N", 7.86, 5.43, 9.6], ["N", 9.16, 2.9, 10.21], ["N", 6.47, 4.46, 4.54], ["N", 11.27, 5.44, 2.25], ["N", 1.65, 1.33, 10.8], ["N", 0.31, 2.61, 8.61], ["N", 4.42, 9.96, 10.09], ["N", 5.98, 10.78, 0.52], ["N", 4.09, 2.51, 3.7], ["N", 0.63, 6.49, 4.53], ["N", 8.18, 6.24, 3.23], ["N", 9.7, 6.48, 11.31], ["N", 2.62, 4.42, 4.83], ["N", 0.38, 4.11, 11.04], ["N", 3.53, 4.86, 0.56], ["N", 9.0, 7.9, 8.45], ["N", 1.51, 11.34, 8.37], ["N", 4.95, 9.93, 4.57], ["N", 2.07, 2.73, 1.77], ["Ti", 0.77, 11.01, 10.2], ["Ti", 6.06, 2.7, 3.62], ["Ti", 4.49, 0.36, 4.62], ["Ti", 0.67, 4.57, 4.01], ["Ti", 9.58, 4.89, 10.23], ["Ti", 2.64, 6.28, 4.79], ["Ti", 3.43, 10.6, 8.44], ["Ti", 8.62, 2.82, 0.8], ["Ti", 5.38, 7.17, 6.7], ["Ti", 7.4, 3.36, 9.22], ["Ti", 10.47, 0.15, 5.77], ["Ti", 11.25, 2.22, 10.45], ["Ti", 0.5, 2.84, 6.59], ["Ti", 0.37, 9.75, 1.57], ["Ti", 9.76, 8.07, 1.08], ["Ti", 2.58, 3.09, 11.38], ["Ti", 4.32, 6.61, 1.17], ["Ti", 9.55, 8.32, 6.4], ["Ti", 11.17, 5.71, 6.51], ["Ti", 3.38, 0.24, 11.01], ["Ti", 3.26, 4.24, 2.81], ["Ti", 3.26, 4.16, 7.58], ["Ti", 10.21, 0.4, 0.97], ["Ti", 0.91, 9.5, 7.68], ["Ti", 7.9, 1.1, 7.24], ["Ti", 0.22, 3.73, 1.47], ["Ti", 1.96, 0.37, 6.47], ["Ti", 10.02, 6.4, 3.89], ["Ti", 4.61, 1.46, 7.26], ["Ti", 0.48, 8.44, 4.97], ["Ti", 5.97, 11.18, 9.93], ["Ti", 7.87, 0.23, 4.3], ["Ti", 2.16, 6.9, 7.72], ["Ti", 9.68, 10.02, 9.12], ["Ti", 0.12, 6.08, 0.09], ["Ti", 11.26, 1.64, 3.41], ["Ti", 10.94, 7.34, 8.92], ["Ti", 1.07, 7.04, 2.53], ["Ti", 4.69, 8.02, 3.87], ["Ti", 4.4, 8.14, 9.15], ["Ti", 7.52, 6.64, 11.31], ["Ti", 5.51, 8.87, 0.06], ["Ti", 3.66, 1.48, 2.13], ["Ti", 6.48, 3.69, 6.38], ["Ti", 3.07, 9.53, 1.78], ["Ti", 9.17, 2.74, 5.45], ["Ti", 5.36, 3.98, 0.54], ["Ti", 7.47, 6.07, 5.18], ["Ti", 7.27, 8.75, 8.84], ["Ti", 0.79, 4.59, 9.07], ["Ti", 6.62, 5.23, 2.72], ["Ti", 2.11, 1.79, 8.85], ["Ti", 9.88, 3.09, 8.24], ["Ti", 5.72, 10.38, 2.54], ["Ti", 8.52, 0.93, 10.15], ["Ti", 6.27, 1.26, 1.06], ["Ti", 3.19, 5.74, 10.19], ["Ti", 3.22, 9.37, 5.83], ["Ti", 2.48, 2.5, 4.8], ["Ti", 8.6, 5.99, 7.8], ["Ti", 1.64, 8.31, 10.68], ["Ti", 1.61, 11.02, 3.86], ["Ti", 4.84, 2.55, 9.7], ["Ti", 7.99, 10.25, 0.68], ["Ti", 6.37, 9.69, 5.89], ["Ti", 7.97, 8.37, 3.4], ["Ti", 6.0, 5.71, 8.96]]}, "notes_on_the_results": {"doubts": ["Up to 14 of a cell's light atoms ended within 1.6 Å of another, and so are bonded to each other."]}, "run_times": ["melting and quenching, on the learned potential PET-MAD-XS, 3 runs (140 atoms): 801 to 927 s each on 4 vCPUs (Intel Xeon).", "relaxations with the learned potential PET-MAD, and not DFT, 3 runs (140 atoms): 30 to 73 s each on 4 vCPUs (AMD EPYC).", "PBEsol relaxation, in VASP, 7 runs (140 atoms): 344 to 5,255 s each on 32 vCPUs (AMD EPYC, Intel Xeon).", "r²SCAN single point with optical matrix elements, in VASP, 3 runs (140 atoms): 914 to 1,032 s each on 32 vCPUs (AMD EPYC).", "PBEsol single point with optical matrix elements, in VASP, 3 runs (140 atoms): 727 to 1,005 s each on 32 vCPUs (AMD EPYC, Intel Xeon).", "LDA single point with optical matrix elements, in VASP, 3 runs (140 atoms): 681 to 1,031 s each on 32 vCPUs (AMD EPYC, Intel Xeon)."]}